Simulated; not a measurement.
{"formula": "BaTe2F10", "space_group": "C2/c", "property": "dielectric response", "method": {"name": "r²SCAN perturbation theory for the field, and r²SCAN+rVV10 finite displacements for the vibrations, at 0 K", "program": "dft", "known_error": "In our tests against measurements, in r²SCAN, electronic permittivities of main-group and closed-shell compounds were typically 4% too high (65 crystals), and static ones under 20 were 4% off (85, mostly measured at room temperature)."}, "notes": ["The indices and the reflectance, at normal incidence, hold well below the gap and above the vibrations, and the polarisability is by Clausius and Mossotti's relation. A single permittivity is a mean over directions, and the single index and the reflectance follow from the mean electronic permittivity. The principal indices are listed lowest first, and the birefringence is their spread.", "Tensors have x along a and y in the plane of a and b, and a Born tensor is that of the atom at its site's listed position, with a row for each direction of the field. An element's sites are numbered in the structure's order.", "The listed frequencies are harmonic, at Γ and transverse, with each degenerate set given once. Stability away from Γ wasn't calculated.", "The values leave out spin–orbit coupling.", "The remaining notes are on the crystal's structure and ground state.", "The gap of a halide in r²SCAN+rVV10 is typically 25 to 35% too narrow, by our tests."], "values": {"static_permittivity": 7.88, "electronic_permittivity": 2.57, "ionic_permittivity": 5.3, "refractive_index": 1.6, "principal_refractive_indices": [1.564, 1.609, 1.64], "birefringence": 0.076, "reflectance_below_the_gap": 0.054, "electronic_polarisability_Å3_per_formula_unit": 15.7, "static_permittivity_tensor": [[6.49, 0, 0.56], [0, 7.18, 0], [0.56, 0, 9.95]], "electronic_permittivity_tensor": [[2.46, 0, 0.06], [0, 2.59, 0], [0.06, 0, 2.67]], "born_charges_e": [{"site": "Ba", "mean": 2.86, "tensor": [[2.84, 0, -0.04], [0, 2.95, 0], [0.08, 0, 2.8]]}, {"site": "Te", "mean": 4.34, "tensor": [[3.78, -0.63, 0.27], [-0.49, 4.37, 0.08], [0.18, 0.29, 4.88]]}, {"site": "F1", "mean": -1.01, "tensor": [[-1.35, -0.43, 0.03], [-0.42, -0.89, 0.04], [-0.02, -0.05, -0.78]]}, {"site": "F2", "mean": -1.27, "tensor": [[-0.88, -0.16, -0.55], [-0.22, -1.05, -0.49], [-0.75, -0.35, -1.89]]}, {"site": "F3", "mean": -1.17, "tensor": [[-1.41, -0.63, 0.46], [-0.88, -1.25, 0.49], [0.55, 0.41, -0.84]]}, {"site": "F4", "mean": -1.21, "tensor": [[-0.96, 0.39, 0.14], [0.15, -1.7, -0.53], [0.02, -0.65, -0.96]]}, {"site": "F5", "mean": -1.12, "tensor": [[-0.6, 0.2, -0.34], [0.01, -0.96, 0.72], [-0.04, 0.77, -1.81]]}], "infrared_active_frequencies_cm-1": [62, 70, 79, 80, 93, 96, 99, 103, 127, 130, 135, 151, 170, 170, 198, 207, 220, 227, 235, 253, 275, 279, 333, 333, 342, 362, 397, 418, 418, 481, 496, 500, 504, 543, 583, 591], "permittivity_that_each_adds": [0.1, 0.1, 0.15, 1.27, 0.47, 0.03, 0.24, 0.17, 0.24, 0.26, 0.01, 0.06, 0.07, 0.01, 0.01, 0.01, 0.0, 0.04, 0.01, 0.15, 0.09, 0.08, 0.17, 0.09, 0.34, 0.01, 0.24, 0.24, 0.27, 0.01, 0.03, 0.1, 0.11, 0.0, 0.01, 0.07], "other_optical_frequencies_cm-1": [32, 48, 59, 69, 74, 81, 89, 99, 101, 112, 118, 119, 130, 132, 141, 166, 168, 180, 206, 222, 233, 245, 256, 277, 285, 342, 346, 350, 359, 401, 426, 435, 448, 492, 495, 513, 522, 607, 614], "highest_polar_longitudinal_frequency_cm-1": 628}, "structure": {"cell": {"a": 17.112, "b": 4.816, "c": 9.992, "beta": 111.54}, "sites": [["Ba", "4e", 0, 0.04, 0.25], ["Te", "8f", 0.1606, 0.452, 0.5642], ["F", "8f", 0.061, 0.2538, 0.555], ["F", "8f", 0.0737, 0.4389, 0.8695], ["F", "8f", 0.1094, 0.2747, 0.1522], ["F", "8f", 0.1676, 0.0968, 0.4625], ["F", "8f", 0.2024, 0.2612, 0.7485]], "relaxed_in": "r²SCAN+rVV10", "starting_structure": "a calculated one from the Materials Project"}, "ground_state": {"method": "r²SCAN+rVV10", "program": "dft", "energy_above_hull_meV_per_atom": 0, "magnetic_order": "none"}, "notes_on_the_results": {"notes": ["Light that passes straight through the layers has indices of 1.609 and 1.612, which differ by 0.003.", "For a field straight across the layers the static permittivity is 7.34. Of the 5.30 that the ions add to the mean permittivity, 1.27 comes from the vibration at 80 cm⁻¹ (kinetic energy 56% F, 33% Ba and 11% Te) and 0.47 from that at 93 cm⁻¹ (50% F and 42% Ba). The lowest vibration that adds 0.1 or more is at 62 cm⁻¹ (53% F and 42% Te), and adds 0.10. The polar vibrations' mean frequency, weighted by what each adds and taken over inverse squares, is 112 cm⁻¹.", "The lowest optical vibration's kinetic energy is 44% Te, 31% F and 25% Ba, and the highest one's 87% F and 13% Te.", "The structure's symmetry forbids piezoelectricity."]}, "run_times": {"this_property": ["r²SCAN+rVV10 finite-difference Γ-point phonons with their ground state (26 atoms, 30 k-points): 3.6 min on 16 vCPUs (AMD EPYC).", "r²SCAN DFPT permittivity and Born charges with their ground state (26 atoms, 30 k-points, further k-points of its own for the field's response): 19 s on 16 vCPUs (AMD EPYC).", "Together these used 63 vCPU-minutes."]}}